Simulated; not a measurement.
{"formula": "Na3PbIn3O8", "space_group": "R-3m", "property": "orbital make-up of the electronic states", "method": {"name": "r²SCAN, with Löwdin's projections of the states", "program": "our DFT code", "known_error": "In our tests on 61 crystals, our DFT code and VASP agreed within 0.05 eV on a centre and 1 point on a share nine times in ten, but another choice of orbitals often changes a share by 10 to 60% of itself, and typically moves a centre by 0.1 eV, or by 0.3 for an early metal's d and 0.7 for a metal's p."}, "notes": ["Our DFT code projects the states on free atoms' orbitals, made orthogonal by Löwdin's method, and our own script averages over energy, so counts and shares are approximate.", "A shell's centre is the mean energy of the middle 80% of its filled states, over all its element's atoms, and its marks are the means around their 10% and 90% points. Its count includes its share of the bonds, so a formally empty shell has one too.", "What a shell has below the lowest energy that is counted, as in the 2s bands of N, O and F, is left out, so its count can be short.", "Energies are from the valence-band top, and states are counted down to −12 eV, or −17 for Pb 6s and In 5s. A shell may have gaps between its marks, so its centre is a mean and needn't be a level. Weight in a distant band can pull a mark far out, and the centre too.", "The shares of the highest filled and the lowest empty state are means over any states that are degenerate with them. Those within 0.3 eV can differ, since a flatter band nearby can outweigh that state.", "These states are calculated without spin–orbit coupling, which would split In 5p and Pb 6p.", "The remaining notes are on the crystal's structure and ground state.", "The gap of an oxide of Zn, Cd, In or tetravalent Sn in r²SCAN is often half the real one."], "caution": "Some of these results are doubtful; see the notes after them.", "values": {"filled_shells": {"Pb 6s": {"electrons_per_atom": 0.9, "centre_eV": -6.38, "lower_mark_eV": -6.5, "upper_mark_eV": -6.3}, "Pb 6p": {"electrons_per_atom": 1.0, "centre_eV": -2.83, "lower_mark_eV": -3.7, "upper_mark_eV": -1.7}, "In 5s": {"electrons_per_atom": 0.6, "centre_eV": -4.17, "lower_mark_eV": -4.6, "upper_mark_eV": -3.5}, "In 5p": {"electrons_per_atom": 0.7, "centre_eV": -2.49, "lower_mark_eV": -3.7, "upper_mark_eV": -1.2}, "O 2p": {"electrons_per_atom": 5.0, "centre_eV": -1.54, "lower_mark_eV": -3.9, "upper_mark_eV": -0.3}}, "shares_within_0.3_eV_of_the_valence_band_top_percent": {"O 2p": 96, "the rest": 4}, "shares_within_0.3_eV_of_the_conduction_band_bottom_percent": {"O 2p": 28, "In 5s": 13, "Pb 6s": 11, "In 5p": 1, "the rest": 48}, "shares_of_the_highest_filled_state_percent": {"O 2p": 96, "the rest": 4}, "shares_of_the_lowest_empty_state_percent": {"O 2p": 23, "In 5s": 13, "Pb 6s": 10, "the rest": 53}}, "structure": {"cell": {"a": 6.518, "c": 16.522}, "sites": [["Na", "9d", 0.5, 0, 0.5], ["Pb", "3a", 0, 0, 0], ["In", "9e", 0.5, 0, 0], ["O", "6c", 0, 0, 0.2637], ["O", "18h", 0.1643, 0.8357, 0.0692]], "relaxed_in": "r²SCAN", "starting_structure": "a calculated one from the Alexandria database"}, "ground_state": {"method": "r²SCAN", "program": "our DFT code", "energy_above_hull_meV_per_atom": 36, "magnetic_order": "none"}, "notes_on_the_results": {"notes": ["The rest of the states lies in shells that aren't named, such as most elements' outer s, or in no orbital, as between the atoms. At the conduction-band bottom it is so large that the named shells are a poor description. Most metals' empty p shells aren't projected on, so their neighbours' counts and shares take in part of that weight."]}, "run_times": {"this_property": ["Our DFT code, r²SCAN single point with density of states (15 atoms, 5×5×5 k-mesh, 11×11×11 k-mesh for the density of states): 25 s on 16 vCPUs (Intel Xeon)."]}}